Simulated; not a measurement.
{"formula": "Cu2ZnGeS4", "space_group": "I-4", "property": "Seebeck coefficient against doping and temperature", "of": {"carriers": "electrons"}, "method": {"name": "Boltzmann equation at a constant relaxation time, on r²SCAN's bands with spin–orbit coupling", "program": "The DFT code and BoltzTraP2 26.3.1"}, "notes": ["BoltzTraP2 interpolated the bands from 286 k-points that symmetry leaves distinct, and misses further points near the edges by about 1 meV.", "Each mass is that of one parabolic band with as many electrons and the same conductivity or Seebeck coefficient. Those are of the electrons alone, and count the undoped crystal's own among them.", "The values without an axis are for grains of all orientations side by side.", "While one sign of carrier conducts, the coefficient depends on how the relaxation time changes with energy, and not on its length. The second set of values has scattering in proportion to the density of states, which in doped crystals missed measurements by more, nearly always falling short, and sometimes had the wrong sign.", "Doping only moves the Fermi level in the static crystal's bands, which is crude at 10²¹ per cm³. Phonon drag and polarons are left out, and whether the crystal can be so doped or so heated isn't calculated.", "The remaining notes are on the crystal's structure and ground state.", "r²SCAN puts Cu's and Ag's filled d levels too high, so such a compound's gap is typically 0.6 to 1.1 eV too narrow, and can close."], "caution": "Some of these results are doubtful; see the notes after them.", "values": {"net_doping_per_cm3": [1e+18, 1e+19, 1e+20, 1e+21], "seebeck_coefficient_microvolt_per_K": {"300 K": [-298, -146, -88, -30], "600 K": [-468, -286, -156, -63], "900 K": [-555, -382, -215, -93]}, "seebeck_coefficient_with_scattering_by_density_of_states_microvolt_per_K": {"300 K": [-224, -56, 3, 10], "600 K": [-334, -147, -16, 12], "900 K": [-419, -228, -64, 7]}, "seebeck_coefficient_by_axis_microvolt_per_K": {"a": {"300 K": [-300, -148, -91, -36], "600 K": [-476, -294, -164, -72], "900 K": [-568, -394, -226, -103]}, "c": {"300 K": [-295, -140, -78, -1], "600 K": [-451, -269, -135, -23], "900 K": [-521, -352, -182, -48]}}, "conductivity_over_relaxation_time_1e18_per_ohm_m_s": {"300 K": [0.13, 1.1, 7.2, 35], "600 K": [0.088, 0.83, 6.3, 33], "900 K": [0.064, 0.6, 5.1, 30]}, "conductivity_over_relaxation_time_by_axis_1e18_per_ohm_m_s": {"a": {"300 K": [0.13, 1.1, 7.6, 43], "600 K": [0.091, 0.86, 6.7, 41], "900 K": [0.069, 0.65, 5.7, 38]}, "c": {"300 K": [0.13, 1.1, 6.4, 20], "600 K": [0.083, 0.77, 5.3, 18], "900 K": [0.054, 0.5, 4.0, 16]}}, "undoped_seebeck_coefficient_microvolt_per_K": {"600 K": -498, "900 K": -290}, "undoped_seebeck_coefficient_with_scattering_by_density_of_states_microvolt_per_K": {"600 K": -823, "900 K": -539}, "undoped_seebeck_coefficient_by_axis_microvolt_per_K": {"a": {"600 K": -526, "900 K": -329}, "c": {"600 K": -439, "900 K": -199}}, "undoped_conductivity_over_relaxation_time_1e18_per_ohm_m_s": {"600 K": 0.00027, "900 K": 0.015}, "undoped_conductivity_over_relaxation_time_by_axis_1e18_per_ohm_m_s": {"a": {"600 K": 0.00028, "900 K": 0.016}, "c": {"600 K": 0.00027, "900 K": 0.014}}, "undoped_carriers_of_each_sign_per_cm3": {"600 K": 2400000000000000.0, "900 K": 1.8e+17}, "fermi_level_above_the_conduction_band_bottom_eV": {"300 K": [-0.02, 0.07, 0.19, 0.41], "600 K": [-0.12, 0.0, 0.16, 0.4], "900 K": [-0.28, -0.1, 0.1, 0.37]}, "conductivity_mass_in_electron_masses": {"300 K": [0.22, 0.25, 0.39, 0.8], "600 K": [0.32, 0.34, 0.45, 0.85], "900 K": [0.46, 0.47, 0.55, 0.92]}, "seebeck_mass_in_electron_masses": {"300 K": [0.22, 0.27, 0.66, 0.98], "600 K": [0.41, 0.46, 0.7, 1.1], "900 K": [0.63, 0.65, 0.78, 1.1]}, "highest_power_factor_over_relaxation_time_1e10_W_per_m_K2_s": {"300 K": 5.6, "600 K": 17, "900 K": 29}, "doping_at_that_power_factor_per_cm3": {"300 K": 1e+20, "600 K": 2e+20, "900 K": 4e+20}, "seebeck_coefficient_at_that_power_factor_microvolt_per_K": {"300 K": -80, "600 K": -118, "900 K": -135}, "with_a_coefficient_of_at_least_100_microvolt_per_K": {"highest_power_factor_over_relaxation_time_1e10_W_per_m_K2_s": {"300 K": 5.1}, "doping_at_that_power_factor_per_cm3": {"300 K": 6e+19}, "seebeck_coefficient_at_that_power_factor_microvolt_per_K": {"300 K": -101}}, "gap_of_these_bands_eV": 1.01}, "structure": {"cell": {"a": 5.308, "c": 10.526}, "sites": [["Cu", "2a", 0, 0, 0], ["Cu", "2c", 0, 0.5, 0.25], ["Zn", "2b", 0, 0, 0.5], ["Ge", "2d", 0, 0.5, 0.75], ["S", "8g", 0.2423, 0.2501, 0.8729]], "relaxed_in": "r²SCAN", "starting_structure": "a calculated one from the Materials Cloud three-dimensional crystals database, as copied in the data set Massive Atomic Diversity"}, "ground_state": {"method": "r²SCAN", "program": "dft", "energy_above_hull_meV_per_atom": 0, "magnetic_order": "none"}, "notes_on_the_results": {"notes": ["The undoped crystal's own electrons and holes change the coefficient by 10 μV/K or more up to 10¹⁸ per cm³ at 900 K, and the second set's often at heavier doping and lower temperature too. Those values hang on the gap, and on giving electrons and holes the same relaxation time. r²SCAN usually makes a gap too narrow. HSE06 gives these bands a gap of 1.91 eV.", "The bands have a gap of 1.01 eV, against a gap of 1.02 eV without spin–orbit coupling.", "Within 0.3 eV of their bottom, the conduction bands have minima at Γ (one valley) and at the zone-boundary point k = (0.5, 0.5, 0) (2 valleys, 0.13 eV higher). Here k is in the reciprocal axes of the conventional cell. Valleys with a barrier of under 15 meV between them count as one.", "The undoped values hang on the gap, and the coefficient above all on the assumption that electrons and holes have the same relaxation time. At 600 K they hold only for a perfect crystal, since a real one's defects can outnumber so few carriers. At 600 K the coefficient can be tens of μV/K off, since the sums count no state over 18 kT from the Fermi level. At 300 K the gap is too wide for the sums to give them.", "The highest power factor is sought among the dopings of 10¹⁷ to 10²¹ per cm³ that give the coefficient the carriers' own sign, and leave the Fermi level within 0.5 eV of the gap. At 300 K its coefficient is under 100 μV/K in size, so the carriers' own conduction of heat would leave a poor thermoelectric."], "on_the_method": {"known_error": "In our only tests with gaps over 1 eV in r²SCAN, on three oxides and TiCoSb, whose gaps reach 2.2 eV, it fell short of all 14 measured coefficients, typically by a third."}}, "run_times": {"this_property": ["r²SCAN+SOC single point with band energies, 3 runs (8 atoms, 75 k-points): from 12 s (bands at 39 k-points) to 27 s (bands at 140 k-points) on 16 vCPUs (AMD EPYC), summing to 65 s.", "r²SCAN+SOC single point with band energies (8 atoms, 75 k-points, bands at 3 k-points): 14 s on 4 vCPUs (AMD EPYC).", "BoltzTraP2, band interpolation and Boltzmann transport (8 atoms, 12 bands, 286 irreducible k-points): 17 s on 4 vCPUs (AMD EPYC).", "BoltzTraP2, band interpolation and search for valleys (8 atoms, 12 bands, 286 irreducible k-points): 20 s on 4 vCPUs (AMD EPYC).", "Together these used 21 vCPU-minutes."]}}